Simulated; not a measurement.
{"material": "amorphous SiO₂/largely crystalline HfO₂ with an oxide layer of 75% Ti and 25% Ta", "family": "dipole layers between amorphous silica and largely crystalline hafnia", "design": {"dopant": "Ti", "codopant": "Ta", "share": 25}, "added_cations_1e14_per_cm2": {"Ta": 1.81, "Ti": 5.44}, "method": "Learned potentials made this structure. NEP89 quenched the two films, and PET-MAD relaxed them, and then, with every mass set to 25 u, melted the middle of the stack at 5000 K, held it at 3200 K for 4.5 ps, cooled it to 1400 K in 9 ps and then to 100 K, and relaxed it. r²SCAN at 500 eV (PAW, Γ point, dipole correction) then relaxed it for up to 12 steps, towards 0.12 eV/Å. Atoms tagged 0 stayed where the potentials put them, and those tagged 2 moved as one body. The undoped stacks' and crystalline oxides' values were calculated beforehand in the DFT code, with the same PAW files. A threshold shift is the vacuum step of a blank, which is the same stack with a layer of HfO₂, less this stack's.", "check_against_measurements": "This method missed its check: for six elements, differences between mean shifts were 0.32 V off, where 0.25 was allowed and predicting no change gives 0.44. That supports a large change's direction, and not its size. The other quantities are unchecked. Measured with Ti alone, in other stacks: about +0.25 V for 1 nm of its oxide (Maeng et al., Applied Physics Letters 96, 082905, 2010).", "limits": "There is no silicon channel, gate metal or fixed charge, and the layer was put at the interface by hand. The potentials have no explicit long-range electrostatics. PET-MAD's energies favour large dipoles more than r²SCAN's do, so it probably exaggerates differences between layers. The slab's free faces can set its gap. The melt's height is fixed by an assumed volume for each oxide, which the added thickness mostly repeats.", "note": "This is one small glass. Its step scatters from glass to glass by 0.6 to 1.2 V, depending on the layer, so only the mean of many is a prediction. A state's shares are as the DFT code divides it among the atoms, and another division would give other shares.", "zero_of_the_shifts": "The blank only adds HfO₂ to HfO₂, which should shift nothing, yet its vacuum step lies 0.26 ± 0.05 V from that of the stack with no layer, for an unknown cause. So the zero of these shifts is unsure by about that much, and those from the blank were mostly more negative than the measured ones.", "threshold_shift_of_all_cells_V": {"mean": -0.002, "standard_error": 0.066, "cells": 128, "mean_from_the_stack_with_no_layer": 0.263}, "r2SCAN": {"vacuum_step_hafnia_less_silica_eV": -2.494, "slab_gap_eV": 3.1, "highest_filled_state_shares": {"Si": 0.03, "O": 0.95, "Hf": 0.01, "Ti": 0.0, "Ta": 0.0}, "lowest_empty_state_shares": {"Si": 0.0, "O": 0.23, "Hf": 0.04, "Ti": 0.71, "Ta": 0.02}, "threshold_shift_V": 1.021, "largest_force_left_eV_per_angstrom": 0.096, "dopants": {"Ta": {"effective_coordination_number": 4.95, "oxygen_bond_angstrom": 1.935, "share_of_its_oxygens_on_Si": 0.22, "share_of_its_oxygens_on_Hf": 0.67}, "Ti": {"effective_coordination_number": 4.28, "oxygen_bond_angstrom": 1.864, "share_of_its_oxygens_on_Si": 0.14, "share_of_its_oxygens_on_Hf": 0.73}}, "Si_O_Si_bridges": 44, "oxygens_on_one_Si": 8, "O_O_bonds": 0}, "structure_from_the_learned_potentials": {"cell_angstrom": [10.5, 10.5, 29.0], "elements": "Si Si O O O O O Si O O Si O O O Si O O O Si O O Si Si O O O O Si O O O O Si O Si O Si O Si O O O O O Si O Si Si Si O O Si Si O O O O O O Si O O O O O Si O Si Si O Si O O O O Hf O Hf Hf Hf O O O O O O Hf Hf Hf O O O Hf Hf Hf O O O O O Hf O O O O Hf Hf O O Hf O Hf O O O Hf Hf O O O Hf Hf O O Hf O Hf Hf O Hf O Hf O O O O O O O O O O O O O O Ti O O O Ti O O Ta O O O Ti O O O Ti O Ti O Ti Ta O O", "tags": "0001110101000000110010010001101100011110110111111000000001011011000101102221221221121121121221121121222211112222121212121211112221221111111122221111111111111111111111111", "positions_angstrom": [[7.484, 8.54, 6.142], [7.099, 0.85, 6.13], [1.597, 6.34, 5.799], [6.044, 0.528, 11.974], [5.315, 4.584, 12.087], [8.109, 9.442, 11.349], [4.735, 9.194, 8.808], [1.405, 7.922, 10.932], [6.748, 2.186, 5.264], [10.198, 0.559, 11.053], [2.865, 2.581, 6.266], [6.34, 3.605, 7.374], [8.898, 7.745, 6.188], [1.711, 3.65, 5.83], [1.023, 4.974, 6.441], [5.766, 0.5, 7.03], [2.655, 4.865, 12.729], [7.983, 4.513, 11.754], [5.43, 6.338, 5.905], [4.28, 2.982, 5.626], [6.512, 2.669, 10.653], [6.027, 9.98, 8.28], [9.657, 0.68, 7.96], [9.853, 5.128, 9.949], [5.428, 6.012, 7.52], [2.886, 7.628, 7.756], [1.308, 4.886, 8.043], [3.806, 3.912, 12.084], [1.566, 6.47, 10.202], [9.919, 5.189, 6.249], [6.667, 0.331, 9.479], [3.779, 4.724, 15.028], [6.574, 5.019, 8.157], [10.076, 2.051, 8.755], [5.82, 3.424, 5.833], [1.766, 1.824, 10.083], [7.167, 10.01, 12.545], [3.878, 2.629, 13.091], [2.307, 4.981, 14.326], [6.456, 7.503, 5.475], [4.335, 1.322, 9.926], [10.226, 3.068, 11.345], [7.07, 8.876, 7.69], [1.425, 7.875, 12.522], [6.548, 4.211, 11.098], [6.392, 5.042, 9.73], [9.579, 4.556, 11.443], [5.837, 1.226, 10.533], [9.465, 9.713, 10.52], [3.097, 2.569, 7.866], [2.08, 8.963, 5.67], [1.762, 10.338, 6.5], [2.645, 7.499, 6.151], [8.332, 1.097, 7.15], [2.472, 10.2, 7.944], [7.482, 9.965, 5.33], [10.321, 6.966, 8.2], [2.528, 8.825, 10.171], [4.007, 6.961, 5.462], [0.552, 5.846, 9.132], [6.344, 8.884, 13.334], [2.395, 1.121, 5.746], [9.296, 9.963, 8.938], [3.482, 3.662, 10.488], [0.201, 0.15, 6.83], [9.241, 6.435, 7.078], [7.943, 5.784, 7.77], [0.18, 1.921, 10.306], [3.154, 8.936, 8.678], [10.38, 8.411, 10.638], [3.162, 2.379, 9.51], [5.884, 4.93, 5.177], [5.607, 4.192, 21.806], [5.609, 7.692, 21.8], [8.134, 0.698, 22.0], [0.136, 7.808, 19.709], [8.132, 7.697, 21.997], [4.35, 0.692, 23.383], [5.668, 0.894, 19.598], [9.6, 4.194, 23.395], [2.88, 7.689, 21.99], [3.945, 6.307, 17.271], [6.876, 5.959, 20.221], [0.36, 0.705, 21.802], [1.683, 6.397, 14.737], [9.573, 5.32, 18.804], [4.352, 4.19, 23.389], [7.202, 2.61, 16.928], [2.743, 9.451, 18.265], [5.64, 2.444, 23.763], [8.226, 0.212, 13.608], [0.356, 4.192, 21.812], [9.6, 7.695, 23.384], [8.388, 5.939, 17.298], [0.364, 4.029, 19.553], [3.201, 2.438, 23.818], [3.778, 0.535, 19.15], [6.949, 4.395, 17.938], [0.392, 9.447, 23.746], [1.666, 2.37, 20.145], [1.769, 9.443, 22.279], [0.358, 7.691, 21.802], [2.884, 0.695, 21.993], [3.202, 9.44, 23.804], [9.865, 6.703, 15.936], [0.139, 0.764, 19.706], [5.873, 4.223, 19.669], [2.081, 9.074, 16.253], [8.451, 5.95, 23.817], [9.604, 0.696, 23.387], [5.611, 0.702, 21.804], [1.764, 2.442, 22.292], [1.426, 9.356, 20.127], [5.64, 9.443, 23.751], [3.738, 8.015, 19.317], [7.016, 5.945, 22.289], [0.037, 7.036, 13.724], [8.132, 4.195, 22.009], [6.967, 0.809, 18.008], [3.202, 5.945, 23.815], [5.635, 7.523, 19.673], [7.019, 9.447, 22.287], [9.623, 2.432, 19.598], [8.47, 7.386, 13.792], [7.948, 9.339, 18.046], [6.776, 2.478, 20.239], [4.349, 7.69, 23.379], [1.764, 5.939, 22.291], [8.453, 9.446, 23.815], [2.778, 2.283, 18.251], [0.391, 5.947, 23.763], [7.016, 2.446, 22.294], [4.442, 9.516, 17.076], [9.343, 9.656, 19.622], [6.51, 9.458, 19.921], [0.639, 2.978, 17.498], [4.762, 2.782, 18.714], [1.382, 6.087, 20.164], [9.356, 7.721, 18.069], [4.388, 5.656, 19.782], [8.452, 2.445, 23.823], [5.64, 5.944, 23.755], [0.392, 2.442, 23.766], [2.881, 4.191, 22.006], [0.229, 1.303, 14.834], [2.309, 4.377, 18.559], [7.068, 7.866, 14.682], [8.743, 1.615, 16.15], [8.853, 4.076, 16.224], [9.809, 9.857, 16.982], [4.841, 6.064, 15.77], [3.142, 2.194, 16.298], [4.113, 0.262, 14.596], [10.387, 2.95, 15.85], [4.706, 7.653, 14.93], [10.443, 8.952, 14.734], [7.694, 9.188, 15.888], [0.232, 8.212, 16.578], [5.879, 2.493, 15.552], [1.143, 3.904, 14.813], [10.22, 5.438, 12.615], [4.211, 2.055, 14.842], [6.735, 6.194, 15.754], [3.774, 9.226, 15.485], [1.397, 7.661, 18.116], [2.903, 6.102, 18.814], [9.369, 10.496, 15.105], [6.897, 7.571, 18.082], [1.465, 0.608, 18.184]]}, "structure_after_r2SCAN": {"cell_angstrom": [10.5, 10.5, 29.0], "elements": "Si Si O O O O O Si O O Si O O O Si O O O Si O O Si Si O O O O Si O O O O Si O Si O Si O Si O O O O O Si O Si Si Si O O Si Si O O O O O O Si O O O O O Si O Si Si O Si O O O O Hf O Hf Hf Hf O O O O O O Hf Hf Hf O O O Hf Hf Hf O O O O O Hf O O O O Hf Hf O O Hf O Hf O O O Hf Hf O O O Hf Hf O O Hf O Hf Hf O Hf O Hf O O O O O O O O O O O O O O Ti O O O Ti O O Ta O O O Ti O O O Ti O Ti O Ti Ta O O", "tags": "0001110101000000110010010001101100011110110111111000000001011011000101102221221221121121121221121121222211112222121212121211112221221111111122221111111111111111111111111", "positions_angstrom": [[7.484, 8.54, 6.142], [7.099, 0.85, 6.13], [1.597, 6.34, 5.799], [6.173, 0.523, 11.992], [5.41, 4.569, 12.085], [8.17, 9.405, 11.288], [4.735, 9.194, 8.808], [1.488, 7.878, 10.913], [6.748, 2.186, 5.264], [10.29, 0.502, 11.017], [2.865, 2.581, 6.266], [6.34, 3.605, 7.374], [8.898, 7.745, 6.188], [1.711, 3.65, 5.83], [1.023, 4.974, 6.441], [5.766, 0.5, 7.03], [2.784, 4.82, 12.681], [8.052, 4.488, 11.76], [5.43, 6.338, 5.905], [4.28, 2.982, 5.626], [6.577, 2.648, 10.647], [6.027, 9.98, 8.28], [9.657, 0.68, 7.96], [9.887, 5.11, 9.947], [5.428, 6.012, 7.52], [2.886, 7.628, 7.756], [1.308, 4.886, 8.043], [3.922, 3.873, 12.022], [1.617, 6.444, 10.163], [9.919, 5.189, 6.249], [6.698, 0.31, 9.478], [4.005, 4.62, 14.932], [6.574, 5.019, 8.157], [10.076, 2.051, 8.755], [5.82, 3.424, 5.833], [1.816, 1.842, 10.079], [7.301, 9.984, 12.518], [4.02, 2.554, 12.983], [2.52, 4.91, 14.285], [6.456, 7.503, 5.475], [4.381, 1.306, 9.952], [10.236, 2.999, 11.328], [7.07, 8.876, 7.69], [1.618, 7.77, 12.491], [6.626, 4.192, 11.086], [6.436, 5.027, 9.733], [9.639, 4.498, 11.42], [5.894, 1.208, 10.544], [9.544, 9.664, 10.489], [3.097, 2.569, 7.866], [2.08, 8.963, 5.67], [1.762, 10.338, 6.5], [2.645, 7.499, 6.151], [8.332, 1.097, 7.15], [2.472, 10.2, 7.944], [7.482, 9.965, 5.33], [10.321, 6.966, 8.2], [2.558, 8.833, 10.174], [4.007, 6.961, 5.462], [0.562, 5.846, 9.119], [6.505, 8.851, 13.332], [2.395, 1.121, 5.746], [9.353, 9.926, 8.917], [3.582, 3.661, 10.433], [0.201, 0.15, 6.83], [9.241, 6.435, 7.078], [7.943, 5.784, 7.77], [0.228, 1.883, 10.28], [3.154, 8.936, 8.678], [10.45, 8.363, 10.695], [3.218, 2.364, 9.494], [5.884, 4.93, 5.177], [5.93, 4.049, 21.663], [5.933, 7.55, 21.656], [8.458, 0.556, 21.857], [0.468, 7.686, 19.571], [8.455, 7.554, 21.854], [4.674, 0.549, 23.24], [5.994, 0.756, 19.454], [9.924, 4.052, 23.252], [3.204, 7.546, 21.847], [4.302, 6.159, 17.162], [7.206, 5.813, 20.072], [0.683, 0.562, 21.659], [1.88, 6.312, 14.721], [9.891, 5.116, 18.606], [4.675, 4.047, 23.246], [7.459, 2.467, 16.763], [3.07, 9.302, 18.093], [5.964, 2.301, 23.62], [8.425, 0.132, 13.552], [0.679, 4.05, 21.669], [9.924, 7.553, 23.241], [8.669, 5.794, 17.16], [0.692, 3.88, 19.396], [3.524, 2.295, 23.675], [4.122, 0.378, 18.96], [7.214, 4.254, 17.773], [0.715, 9.304, 23.603], [2.007, 2.219, 20.0], [2.092, 9.3, 22.136], [0.682, 7.548, 21.658], [3.208, 0.553, 21.85], [3.525, 9.297, 23.661], [10.057, 6.6, 15.789], [0.483, 0.622, 19.563], [6.194, 4.075, 19.526], [2.366, 8.94, 16.094], [8.774, 5.808, 23.674], [9.927, 0.554, 23.244], [5.934, 0.56, 21.661], [2.088, 2.3, 22.149], [1.767, 9.222, 19.988], [5.963, 9.301, 23.608], [4.059, 7.872, 19.162], [7.34, 5.802, 22.145], [0.23, 6.908, 13.645], [8.455, 4.053, 21.866], [7.25, 0.661, 17.858], [3.525, 5.802, 23.672], [5.95, 7.375, 19.531], [7.342, 9.304, 22.144], [9.96, 2.282, 19.509], [8.688, 7.358, 13.615], [8.26, 9.192, 17.927], [7.1, 2.342, 20.098], [4.672, 7.547, 23.235], [2.087, 5.797, 22.148], [8.776, 9.303, 23.672], [3.101, 2.134, 18.099], [0.714, 5.804, 23.62], [7.34, 2.304, 22.151], [4.741, 9.349, 16.863], [9.681, 9.52, 19.493], [6.837, 9.311, 19.786], [0.942, 2.823, 17.401], [5.084, 2.633, 18.582], [1.701, 5.947, 20.018], [9.659, 7.557, 17.968], [4.711, 5.515, 19.664], [8.776, 2.302, 23.679], [5.963, 5.801, 23.612], [0.716, 2.299, 23.623], [3.204, 4.049, 21.863], [0.51, 1.167, 14.734], [2.645, 4.232, 18.419], [7.322, 7.775, 14.577], [9.035, 1.456, 16.082], [9.108, 3.918, 16.079], [10.123, 9.7, 16.87], [5.139, 5.912, 15.625], [3.441, 2.06, 16.152], [4.348, 0.123, 14.408], [10.661, 2.799, 15.755], [4.935, 7.464, 14.77], [10.698, 8.834, 14.626], [7.995, 9.063, 15.795], [0.518, 8.071, 16.442], [6.152, 2.35, 15.376], [1.402, 3.798, 14.766], [10.361, 5.31, 12.593], [4.468, 1.903, 14.674], [7.028, 6.083, 15.598], [4.03, 9.072, 15.289], [1.709, 7.53, 17.97], [3.232, 5.96, 18.682], [9.632, 10.376, 14.992], [7.198, 7.43, 17.939], [1.797, 0.454, 18.027]]}, "run_times": ["melt and quench of 2 cells with the learned potential PET-MAD, 64 runs (169 atoms): 2,321 to 8,262 s each on 4 vCPUs (AMD EPYC, Intel Xeon).", "r²SCAN relaxation, 128 runs (169 atoms): 108 to 1,834 s each on 16 vCPUs (AMD EPYC, Intel Xeon).", "HSE06 single point, 4 runs (169 atoms): 456 to 996 s each on 16 vCPUs (AMD EPYC, Intel Xeon)."]}